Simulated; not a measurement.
{"formula": "C18H48GeSi4", "space_group": "R3", "property": "Bader charges", "method": {"name": "r²SCAN+rVV10, with Bader's analysis of the density", "program": "our DFT code", "known_error": "In our tests on over 100 crystals, our DFT code's and VASP's mean charges of an element differed by 0.01 e in the median, and by about 0.3 e at most, in perchlorates, where our DFT code's match a calculation with all the electrons."}, "notes": ["Sites are numbered by element in the order of the structure's list, and are given only where an element's atoms differ by 0.05 e or more.", "A Bader charge is not an oxidation state: in a salt it's usually smaller, and in an alloy it also counts how the atoms share the space.", "Our own script averages the atoms' charges, and gives any maximum of the density on a bond between two like atoms of a non-metal or metalloid to those atoms.", "The remaining notes are on the crystal's structure and ground state.", "In a crystal of molecules, the gap in r²SCAN+rVV10 was typically 35 to 45% narrower than by G₀W₀ in our tests."], "values": {"mean_charges_e": {"Ge": -0.67, "Si": 2.32, "C": -0.5, "H": 0.01}, "charges_of_unlike_sites_e": {"C1": -0.77, "C2": -0.02, "C3": -0.77, "C4": -0.65, "C5": -0.01, "C6": -0.77}, "mean_basin_volumes_Å3": {"Ge": 25.7, "Si": 7.9, "C": 12.0, "H": 7.1}}, "structure": {"cell": {"a": 14.235, "c": 10.662}, "sites": [["Ge", "3a", 0, 0, -0.0032], ["Si", "3a", 0, 0, 0.2219], ["Si", "9b", 0.1756, 0.1143, 0.908], ["C", "9b", 0.0038, 0.7493, 0.9772], ["C", "9b", 0.0775, 0.2247, 0.247], ["C", "9b", 0.121, 0.4028, 0.5939], ["C", "9b", 0.1372, 0.0224, 0.2763], ["C", "9b", 0.165, 0.0548, 0.4142], ["C", "9b", 0.1629, 0.1326, 0.7354], ["H", "9b", 0.0067, 0.1123, 0.4774], ["H", "9b", 0.0284, 0.2563, 0.8832], ["H", "9b", 0.0565, 0.8718, 0.718], ["H", "9b", 0.0324, 0.6932, 0.5933], ["H", "9b", 0.042, 0.4393, 0.94], ["H", "9b", 0.0358, 0.5746, 0.6342], ["H", "9b", 0.0871, 0.8514, 0.2989], ["H", "9b", 0.0983, 0.2332, 0.1476], ["H", "9b", 0.0788, 0.6819, 0.7431], ["H", "9b", 0.0939, 0.324, 0.5493], ["H", "9b", 0.0969, 0.3883, 0.6925], ["H", "9b", 0.1129, 0.0558, 0.6872], ["H", "9b", 0.1691, 0.1316, 0.4366], ["H", "9b", 0.1531, 0.4226, 0.1038], ["H", "9b", 0.1619, 0.7387, 0.3591], ["H", "9b", 0.1975, 0.0899, 0.2189]], "relaxed_in": "r²SCAN+rVV10", "starting_structure": "a measured one from the Crystallography Open Database"}, "ground_state": {"method": "r²SCAN+rVV10", "program": "our DFT code", "energy_above_hull_meV_per_atom": 61, "magnetic_order": "none"}, "notes_on_the_results": {"notes": ["The remaining notes are on the crystal's structure and ground state.", "Its volume ends 8% smaller than in the measured structure from which it began. The calculation leaves out thermal and zero-point expansion."]}, "run_times": {"this_property": ["Our DFT code, r²SCAN+rVV10 single point with Bader charges (71 atoms, 80 k-points): 37 s on 16 vCPUs (Intel Xeon)."]}}